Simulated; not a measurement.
{"film": "RuSi", "face": "CsCl-type RuSi(110)", "precursor": "[RuCl2(CO)3]2", "co_reactants": ["SiH2Cl2"], "about": "A calculated cycle of thermal atomic layer deposition (ALD), in growth on one face of the film itself, so it says nothing of nucleation on another material. Its values are calculated, and use a measurement only where they say so. The precursor and the process may never have been tried, and volatility wasn't calculated. * marks an adsorbed species, (g) a gas and (s) a solid. Formulas show which atoms are joined, and no multiple bonds.", "caveat": "In rev-vdW-DF2's tests of this slab with Cl, CO and an adatom, a finer k-mesh than the energies' moved an energy of adsorption by up to 0.03 eV (1.5%), a wider cell (where the site was the same) by 0.02 eV (1.1%), and more held layers by 0.04 eV (2.2%), where the percentages are of those energies' mean size. The film is taken to be this form of the crystal, though it may grow in another, or be amorphous.", "series": ["Thermal ALD on CsCl-type RuSi(110) with SiH2Cl2, in which the metal's precursor changes", "Thermal ALD on CsCl-type RuSi(110) from [RuCl2(CO)3]2, in which the co-reactant changes", "Thermal ALD from [RuCl2(CO)3]2 and SiH2Cl2, in which the film or its face changes"], "conditions": "[RuCl2(CO)3]2 at 10 Pa for 2 s, then SiH2Cl2 at 100 Pa for 10 s, each followed by 5 s in vacuum. Single RuCl2(CO)3 units are in equilibrium with larger molecules, which are taken to land as such units with no barrier.", "method": {"slab": "The slab was cut from the crystal at rev-vdW-DF2's lattice (a = 2.931 Å), and is 6.3 Å thick, with its lowest 50% of atoms held and Ru and Si outermost. In rev-vdW-DF2 it had the lowest surface energy of 8 endings of 5 low-index faces that aren't polar, each in its smallest cell, at chemical potentials midway between those of the film's equilibria with its two neighbouring solids.", "dft": "Plane-wave PAW DFT in our DFT code. Each adsorbed fragment and each step was calculated alone on a slab about 11 to 14 Å wide. Learned potentials proposed poses and paths, and rev-vdW-DF2 gave the structures and the adsorbates' harmonic vibrations. r²SCAN+rVV10, optB88-vdW and RPBE are single points on those. optB88-vdW is close kin to rev-vdW-DF2, so their agreement shows little. RPBE has no dispersion, and can leave a molecule unbound on those structures, which acts as a false barrier to its landing, so its kinetics means little for bulky precursors.", "network": "The steps were listed by rule: the loss of each ligand, the scissions of small fragments, chosen transfers of H and of ligands, and the ways to volatile products. A step outside that list may be faster. A metal complex or silane that any of our cycles doses is taken only in the pose in which it lands, even where a step makes it on the face. Some have a form that is lower by 0.2 to about 2 eV, so such a step can be far too slow. No step here joins C* to C2*, which can matter. ", "rates": "Harmonic transition-state theory, on the adsorbates' own modes less a saddle's lowest, with those under 50 cm⁻¹ raised to that, and ideal gases with their full entropy. There's no tunnelling, and equivalent paths count once. Diffusion and a molecule's landing in its adsorbed state are assumed to have no barrier. An atom joins or leaves a solid, with no barrier, as a bare adatom. On a flat face a lone one usually lies well above the solid, so the last ligand may leave more easily at a real step or island. A metal atom can also do so with one of the face's O, as at a kink, and in a further run with one halogen. Either can give etching, which may or may not be real. Where DFT's layers of a compound film's own elements, or of Al or Zn, gather into islands, atoms also pass straight between those and the solids, which can speed etching as well as growth, though a step's values are a lone adatom's. Other atoms first have to leave theirs.", "simulation": "Our own mean-field rate equations, with 15 sites a nm² and nothing fitted to measurements, ran from the clean face for up to 100 cycles. Residues can go on building up for thousands, so even a growth that isn't marked as still changing may later fall, or stop. By-products never return, one with a metal, Si or B but no C or H leaves no faster than its vapour pressure in that functional allows (where it isn't also a reactant, and the calculated solids and 100 Pa of O2 can make it up; RPBE's is often many powers of ten above the others', and can give false etching), and the face keeps its structure. In a cycle, residues stay on top and block the face, and a solid that their chemical potentials favour is only noted. The precursor was also run by itself, on the steps that all its cycles on this face share, and once more with its metal's carbides, nitrides, oxides and phosphides free to grow and one atomic layer of the film within reach. Any carbon of its own can also become graphite, with no barrier, in a third such run, and in no other. In those three its own O, and its N except on a nitride, are crowded as its other fragments are. No other solid has a surface of its own, so the model can miss the growth of an oxide that ends a real window. The cycles ended sooner only where they repeated exactly, or were very slow to integrate. Any others are marked as still changing if their deposit varied by over 5% plus 0.005 atoms a nm² in the last 30, unless they swing. A swing's mean can depend on the time steps. The metal and each calculated compound of the film's two elements can grow, with no barrier to nucleation or to mixing, though a bare metal atom reaches a compound only through its pure solid, and one atomic layer of the earlier film can react in each cycle, or in the whole of a reactant's run by itself. Many windows rest on that depth. Si or B that nothing takes up stays adsorbed, so its dose limits itself by assumption. Bare foreign adatoms that are under 1e-20 a site name no solid, unless the face also holds islands of them, or bare carbon chains. A gas whose solids weren't calculated is assumed to have another halide's vapour pressure: RuCl3 takes RuI3's. In rev-vdW-DF2 at 300 °C, 37 pairs of one metal's like chlorides, bromides and iodides, of which at least one was under 100 Pa, differed by a mean 0.8 powers of ten (6% of the free energy of vaporisation), and Mo's and Rh's fluorides by up to 4.", "crowding": "A fragment's binding weakens as in DFT's layers of it, or of one with the same two or more atoms other than H, and steeply beyond the densest, which a small cell can make too sharp for a large ligand. Any other, and NH3, is raised by the layer's spreading pressure times its van der Waals footprint, and if it's volatile by at most its binding. Any attraction in DFT's layers is left out, unless single atoms gather into islands. A gas with a calculated vapour pressure counts as volatile above 1e-4 Pa, a sharp switch that can itself start or stop the growth. Only this cycle's own layers lend their curves, so another cycle on this face may crowd the same fragment differently. A molecule that may lie on top of the layer takes almost no room, so one that evaporates slowly can pile up past a layer. A metal complex's saddle is raised as its reactants are, and any other by the mean of its two sides. There are no hydrogen bonds between unlike species, so NH3 and H2O are hindered too much. In 5678 of our rev-vdW-DF2 calculations of a fragment or a saddle in a layer of another, made after this rule was chosen, the mean rise was 0.52 eV, and 0.80 eV by this rule, whose mean error was 0.50 eV (77% of the rises' mean size). 40% of those layers were of O, CO, Cl or F, and 75% on pure metals. A full layer can jam, since a step's products need their whole size in it, which can give a false lack of growth. Growth can be very sensitive to those sizes: making one residue 7% smaller cut one cycle's a hundredfold, and giving fragments that differ only in H their own sizes, in place of one, moved some onsets by over 200 K, in several functionals alike. The model also assumes that H crowds only H, that bare metal atoms crowd only each other, that a co-reactant's own O, N, halogen, Si, B, Al or Zn species crowd only each other (but for O beside a halide or oxide precursor), and that all the rest crowd each other. In DFT's layers those groups do crowd each other. The assumption stands in for a real layer's defects and for reactions on top of it, so the groups' amounts can add up to more than a real face holds. One further run has a single group."}, "checks_against_measurements": ["This model missed our pass mark against published processes (70% of each outcome right, and temperatures within 50 K, better than guessing their median and 75% in order). So did an earlier version, whose cases guided its changes. It ran at its own doses, on flat faces, and is fitted to no case, but wasn't built blind to any. Growth counted, self-limited or not, at any temperature that the paper tried, unless one foreign solid stayed favoured. The figures are rev-vdW-DF2's. Its new cases are too few for a pass. Of 6 processes that grew the metal, it grew it in 3, but all of those are just old cases with one more dose. In 6 that grew an oxide or a nitride, it grew no metal, but nothing else either. For 7 precursors, its temperatures of decomposition were a mean 219 K from the published ones (42% of the absolute temperature; +162 K with its sign), or 120 K (23%; +40 K) if their carbon can become graphite, against 85 K for guessing their median. Many of the published ones are only upper bounds, and one is disputed. On the old cases, which are no test of the changes, it grew the metal in 19 of the 24 that did (RPBE in 4, and rev-vdW-DF2 in 2 if every adsorbate crowds every other), and wrongly in 3 of the 11 that didn't. It was off by 78 K (16%; +58 K) in 18 lowest reported temperatures of growth, against 47 K for guessing, and by 267 K (50%; +255 K) in 8 of decomposition, or 126 K (24%; +37 K) with graphite, against 86 K. Temperatures outside 50 to 650 °C count as those ends, and without graphite 9 of the 15 precursors didn't decompose below 650 °C. Most of the processes that grew the metal burn the ligands of Ru, Rh or Ir, and none confirms the model's growth from a chloride, or of a silicide or an aluminide.", "Against the tabulated enthalpies of 26 whole reactions of 12 precursors (halides, carbonyls and RuO₄), for each molecule of precursor, the mean absolute error was 1.57 eV (47% of the mean size) in rev-vdW-DF2, 1.59 (47%) in r²SCAN+rVV10, 1.94 (57%) in optB88-vdW and 1.76 (52%) in RPBE. Every one was too far uphill in every method, so the methods' spread doesn't show this error. VASP repeated three of them in all but RPBE, and was a further 0.05 to 0.36 eV uphill (2% to 13% of the error). In rev-vdW-DF2, 93 differences between them of over 0.3 eV (5.1 on average) were 15% off, and 95% had the right sign. So rev-vdW-DF2 missed our pass mark (0.5 eV and 15%). For 3 that burn two precursors' ligands, the mean absolute error was 5.53 eV (8.9% of the mean size) in rev-vdW-DF2, 4.46 (7.1%) in r²SCAN+rVV10, 5.67 (9.1%) in optB88-vdW and 4.88 (7.8%) in RPBE. So rev-vdW-DF2 missed our pass mark (the same).", "Against 15 barriers of small molecules on Ru, Rh, Ir and NiAl, derived from measurements (three are those of functionals that match molecular beams, one of them RPBE), the mean absolute error was 0.41 eV (46% of the mean size) in rev-vdW-DF2, 0.50 (55%) in r²SCAN+rVV10, 0.35 (39%) in optB88-vdW and 0.16 (18%) in RPBE. On average rev-vdW-DF2 put the 7 from the gas 0.56 eV (77%) too low, the 5 splittings on the surface 0.29 eV (31%) too low and the 3 recombinations 0.28 eV (22%) too high. In rev-vdW-DF2, 29 differences between them of over 0.2 eV (0.87 on average) were 58% off, and 86% had the right sign. So rev-vdW-DF2 missed our pass mark (0.2 eV and 25%, with differences under 50% off and 85% right in sign). RPBE met it. Trends between faces are barely tested. No measured case had a halogen, a precursor or a large ligand, or was on Mo or a silicide.", "Against 9 binding energies of H, O and small molecules on Ru, Rh and Ir, derived from measurements, the mean absolute error was 0.33 eV (29% of the mean size) in rev-vdW-DF2, 0.49 (43%) in r²SCAN+rVV10, 0.33 (29%) in optB88-vdW and 0.29 (25%) in RPBE. In rev-vdW-DF2, all of them were too strong. RPBE's error is mostly that of NH₃ and two alkanes, which it binds too weakly or not at all. In rev-vdW-DF2, 7 differences between them of over 0.2 eV (0.61 on average) were 25% off, and 100% had the right sign. So rev-vdW-DF2 missed our pass mark (0.2 eV and 25%, with differences under 50% off and 85% right in sign). Trends between faces are barely tested. No measured case had a halogen, a precursor or a large ligand, or was on Mo or a compound."], "this_network": {"fragments": 63, "steps": {"with a saddle": 97, "with no saddle on their lowest proposed path": 1, "with an estimated top": 2, "dropped, since a fragment of theirs falls apart by itself": 1}, "layers": 16}, "how_steps_are_given": "Each functional's list is the reaction energy and the barrier (electronic, in eV), and log10 of the rate constant per second at 200, 300 and 400 °C. All are for the bare face, and count from reactants that lie apart, so crowding changes them. A rate is the constant times each reactant's coverage, and a landing's is for one site at its dose's pressure. The bonds and the prefactor are rev-vdW-DF2's, and the prefactor goes with the electronic barrier at 300 °C. The lists of fastest steps rank only scissions, chosen transfers and desorption, and not additions or most other reverse steps, which may be faster.", "cycle": {"simulation": "rev-vdW-DF2's at 225 °C", "outcome": "self-limited growth, off the film's composition; a dose converts or removes nearly all of the main solid within reach, so the amounts may depend on that assumed depth", "its last cycle's balance for each Ru atom, to two figures, without traces but with side reactions, which an endless supply of gas can make huge": "0.25 [RuCl2(CO)3]2(g) + 0.5 RuCl2(CO)3(g) + 400 SiH2Cl2(g) → 0.5 Ru2Si3(s) + 4.4 SiHCl3(g) + 390 SiCl2(g) + 3 CO(g) + 390 H2(g) + 0.59 HCl(g)", "route": "One closed route along that cycle's net flows, for one unit of Ru2Si3. Others run beside it, so its net reaction needn't be the balance.", "net": {"reaction": "[RuCl2(CO)3]2(g) + 13 SiH2Cl2(g) → Ru2Si3(s) + 10 SiHCl3(g) + 6 CO(g) + 8 H2(g)", "electronic energy, and free energy at 200, 300 and 400 °C with each gas at 1 bar, in eV": {"rev-vdW-DF2": [-7.03, -8.18, -9.34], "r²SCAN+rVV10": [-0.46, -6.71, -7.85, -9.01], "optB88-vdW": [-0.15, -6.4, -7.55, -8.7], "RPBE": [-0.6, -6.84, -7.99, -9.15]}, "by_other_methods": {"about": "Enthalpy at 298 K, partly from measurement. The gases and the solid's free atoms are in each method, in Gaussians, with rev-vdW-DF2's vibrations. The atoms condense by their elements' measured enthalpies of sublimation (CRC Handbook, 2000), and a compound forms from its elements in rev-vdW-DF2. It has no spin–orbit coupling, whose lowering of a heavy atom would put deposition further downhill. No rate or simulation uses it. Against the tabulated enthalpies of 12 reductions of gaseous halides and oxides by H₂, the mean absolute error was 0.46 eV (20% of the mean size) in ωB97M-V, 0.55 (23%) in ωB97M(2) and 0.35 (15%) in CCSD(T). So ωB97M-V missed our pass mark (0.5 eV and 15%). On the 26 reactions by which the slabs' methods were checked, the mean absolute error was 0.72 eV (21% of the mean size) in ωB97M-V, 0.85 (25%) in ωB97M(2) and 0.32 (9.4%) in CCSD(T). On the 3 that burn ligands, the mean absolute error was 1.68 eV (2.7% of the mean size) in ωB97M-V, 1.68 (2.7%) in ωB97M(2) and 0.32 (2.1%) in CCSD(T) (on the 1 that gave a value). No scored case had Rh or Ir.", "enthalpy_at_25_°C_eV": {"CCSD(T)": -3.2, "ωB97M-V": -3.59, "ωB97M(2)": -2.07}}}, "doses": [{"dose": "[RuCl2(CO)3]2", "sum": "[RuCl2(CO)3]2(g) + 10/3 Si* → 2 RuSi(s) + 4/3 SiCl3* + 6 CO(g)", "steps": [{"step": "[RuCl2(CO)3]2(g) → 2 RuCl2(CO)3*", "rev-vdW-DF2": [-4.43, 0.0, 3.6, 3.4, 2.5], "r²SCAN+rVV10": [-4.64, 0.0, 3.6, 3.5, 3.3], "optB88-vdW": [-4.23, 0.0, 3.6, 3.5, 2.9], "RPBE": [-1.19, 0.0, 0.7, -1.3, -2.7]}, {"step": "RuCl2(CO)3* → RuCl(CO)3* + Cl*", "times": "2", "rev-vdW-DF2": [-0.16, 0.28, 10.1, 10.6, 11.0], "r²SCAN+rVV10": [-0.17, 0.27, 10.2, 10.7, 11.0], "optB88-vdW": [-0.14, 0.28, 10.1, 10.6, 10.9], "RPBE": [-0.24, 0.19, 11.0, 11.4, 11.6], "bonds_at_the_saddle": "Ru–Cl 3.28 Å", "log10_prefactor": 13.0}, {"step": "RuCl(CO)3* → RuCl(CO)2* + CO*", "times": "2", "rev-vdW-DF2": [-0.46, 0.22, 10.6, 11.0, 11.3], "r²SCAN+rVV10": [-0.52, 0.28, 10.0, 10.5, 10.9], "optB88-vdW": [-0.43, 0.22, 10.7, 11.1, 11.4], "RPBE": [-0.65, 0.15, 11.4, 11.7, 11.9], "bonds_at_the_saddle": "Ru–C 3.30 Å", "log10_prefactor": 13.0}, {"step": "RuCl(CO)2* → RuCl(CO)* + CO*", "times": "2", "rev-vdW-DF2": [-0.05, 4.3, 5.7, 6.7], "r²SCAN+rVV10": [-0.1, 0.9, 3.1, 4.7, 5.9], "optB88-vdW": [-0.07, 0.77, 4.5, 5.9, 6.9], "RPBE": [-0.12, 0.92, 2.9, 4.6, 5.8], "bonds_at_the_saddle": "Ru–C 2.48 Å", "log10_prefactor": 12.7}, {"step": "RuCl(CO)* → RuCl* + CO*", "times": "2", "rev-vdW-DF2": [0.25, 0.8, 3.9, 5.4, 6.4], "r²SCAN+rVV10": [0.88, 3.1, 4.7, 5.8], "optB88-vdW": [0.24, 0.83, 3.6, 5.1, 6.1], "RPBE": [0.09, 0.98, 2.0, 3.8, 5.1], "bonds_at_the_saddle": "Ru–C 2.41 Å", "log10_prefactor": 12.4}, {"step": "RuCl* → Ru* + Cl*", "times": "2", "rev-vdW-DF2": [0.81, 0.86, 3.4, 5.0, 6.1], "r²SCAN+rVV10": [0.69, 0.73, 4.7, 6.1, 7.0], "optB88-vdW": [0.83, 0.86, 3.4, 5.0, 6.1], "RPBE": [0.95, 0.96, 2.3, 4.1, 5.4], "bonds_at_the_saddle": "Ru–Cl 4.24 Å", "log10_prefactor": 12.5}, {"step": "CO* → CO(g)", "times": "6", "rev-vdW-DF2": [1.77, 1.77, -2.3, 0.8, 3.0], "r²SCAN+rVV10": [1.87, 1.87, -3.4, -0.1, 2.2], "optB88-vdW": [1.72, 1.72, -1.7, 1.3, 3.4], "RPBE": [1.4, 1.4, 1.7, 4.1, 5.7], "log10_prefactor": 16.4}, {"step": "Ru* → Ru(s)", "times": "2", "reaction_energy_eV": {"rev-vdW-DF2": -1.86, "r²SCAN+rVV10": -1.65, "optB88-vdW": -1.77, "RPBE": -1.63}}, {"step": "2/3 Ru(s) + Si* → 1/3 Ru2Si3(s)", "times": "3", "reaction_energy_eV": {"rev-vdW-DF2": -1.12, "r²SCAN+rVV10": -1.31, "optB88-vdW": -1.09, "RPBE": -1.26}}, {"step": "Ru2Si3(s) → 2 RuSi(s) + Si*", "reaction_energy_eV": {"rev-vdW-DF2": 0.74, "r²SCAN+rVV10": 0.75, "optB88-vdW": 0.87, "RPBE": 0.83}}, {"step": "Cl* + Si* → SiCl*", "times": "4/3", "rev-vdW-DF2": [-0.71, 0.11, 11.0, 11.2, 11.4], "r²SCAN+rVV10": [-0.86, 0.13, 10.8, 11.1, 11.2], "optB88-vdW": [-0.72, 0.08, 11.3, 11.5, 11.6], "RPBE": [-1.0, 0.05, 11.7, 11.8, 11.8], "bonds_at_the_saddle": "Si–Cl 2.49 Å", "log10_prefactor": 12.2}, {"step": "SiCl* + Cl* → SiCl2*", "times": "4/3", "rev-vdW-DF2": [-0.42, 0.13, 10.8, 11.0, 11.2], "r²SCAN+rVV10": [-0.42, 0.17, 10.4, 10.7, 10.9], "optB88-vdW": [-0.49, 0.09, 11.2, 11.4, 11.5], "RPBE": [-0.52, 0.13, 10.8, 11.0, 11.2], "bonds_at_the_saddle": "Si–Cl 2.58 Å", "log10_prefactor": 12.2}, {"step": "SiCl2* + Cl* → SiCl3*", "times": "4/3", "rev-vdW-DF2": [-0.38, 0.42, 7.9, 8.7, 9.3], "r²SCAN+rVV10": [-0.47, 0.43, 7.9, 8.7, 9.2], "optB88-vdW": [-0.44, 0.36, 8.6, 9.3, 9.7], "RPBE": [-0.43, 0.38, 8.4, 9.1, 9.6], "bonds_at_the_saddle": "Si–Cl 4.38 Å", "log10_prefactor": 12.4}]}, {"dose": "SiH2Cl2", "sum": "2 RuSi(s) + 4/3 SiCl3* + 13 SiH2Cl2(g) → Ru2Si3(s) + 10 SiHCl3(g) + 8 H2(g) + 10/3 Si*", "steps": [{"step": "SiH2Cl2(g) → SiH2Cl2*", "times": "13", "rev-vdW-DF2": [-1.69, 0.0, 4.9, 4.9, 4.8], "r²SCAN+rVV10": [-1.89, 0.0, 4.9, 4.9, 4.8], "optB88-vdW": [-1.51, 0.0, 4.9, 4.9, 4.8], "RPBE": [0.0, 4.9, 4.9, 4.8]}, {"step": "SiH2Cl2* → SiHCl2* + H*, with no saddle by assumption", "times": "13", "note": "Many starts of SiH2Cl2* fell apart as they relaxed on the learned potential PET-MAD, so the simulation lets it split and rejoin with no saddle, beside any path that has one. DFT didn't test that.", "reaction_energy_eV": {"rev-vdW-DF2": -0.05, "r²SCAN+rVV10": 0.0, "optB88-vdW": -0.08, "RPBE": -0.04}}, {"step": "SiHCl2* → SiHCl* + Cl*", "times": "13/3", "rev-vdW-DF2": [0.56, 0.73, 5.2, 6.5, 7.5], "r²SCAN+rVV10": [0.67, 0.78, 4.6, 6.1, 7.1], "optB88-vdW": [0.54, 4.6, 6.1, 7.1], "RPBE": [0.67, 0.86, 3.9, 5.4, 6.5], "bonds_at_the_saddle": "Si–Cl 2.83 Å", "log10_prefactor": 13.0}, {"step": "SiHCl2* → SiCl2* + H*", "times": "26/3", "rev-vdW-DF2": [0.14, 0.44, 9.5, 10.2, 10.8], "r²SCAN+rVV10": [0.21, 0.55, 8.3, 9.2, 9.9], "optB88-vdW": [0.14, 0.46, 9.2, 10.0, 10.6], "RPBE": [0.17, 0.5, 8.9, 9.8, 10.4], "bonds_at_the_saddle": "Si–H 3.47 Å", "log10_prefactor": 14.1}, {"step": "SiHCl* → SiCl* + H*", "times": "13/3", "rev-vdW-DF2": [0.0, 10.5, 11.0, 11.3], "r²SCAN+rVV10": [-0.04, 10.4, 10.9, 11.3], "optB88-vdW": [0.09, 0.44, 9.3, 10.0, 10.5], "RPBE": [0.02, 0.37, 10.0, 10.6, 11.0], "bonds_at_the_saddle": "Si–H 3.38 Å", "log10_prefactor": 13.9}, {"step": "SiCl* → Cl* + Si*", "times": "13/3", "rev-vdW-DF2": [0.71, 0.82, 3.9, 5.4, 6.5], "r²SCAN+rVV10": [0.86, 0.99, 2.1, 4.0, 5.2], "optB88-vdW": [0.72, 4.2, 5.7, 6.7], "RPBE": [1.0, 1.05, 1.4, 3.4, 4.7], "bonds_at_the_saddle": "Si–Cl 2.49 Å", "log10_prefactor": 12.6}, {"step": "SiCl2* + Cl* → SiCl3*", "times": "26/3", "values": "as above"}, {"step": "SiCl3* + H* → SiHCl3*, with no saddle by assumption", "times": "10", "note": "Many starts of SiHCl3* fell apart as they relaxed on the learned potential PET-MAD, so the simulation lets it split and rejoin with no saddle, beside any path that has one. DFT didn't test that.", "reaction_energy_eV": {"rev-vdW-DF2": 1.3, "r²SCAN+rVV10": 1.28, "optB88-vdW": 1.22, "RPBE": 1.13}}, {"step": "SiHCl3* → SiHCl3(g)", "times": "10", "rev-vdW-DF2": [0.39, 0.39, 12.4, 13.0, 13.1], "r²SCAN+rVV10": [0.52, 0.52, 11.0, 11.8, 12.3], "optB88-vdW": [0.43, 0.43, 12.1, 12.7, 13.0], "RPBE": [-0.53, 0.0, 13.0, 13.1, 13.1], "log10_prefactor": 16.4}, {"step": "2 RuSi(s) + Si* → Ru2Si3(s)", "reaction_energy_eV": {"rev-vdW-DF2": -0.74, "r²SCAN+rVV10": -0.75, "optB88-vdW": -0.87, "RPBE": -0.83}}, {"step": "2 H* → H2*", "times": "8", "rev-vdW-DF2": [0.1, 0.2, 10.9, 11.2, 11.5], "r²SCAN+rVV10": [0.07, 0.17, 11.2, 11.5, 11.7], "optB88-vdW": [0.12, 0.24, 10.4, 10.8, 11.2], "RPBE": [0.05, 0.16, 11.3, 11.6, 11.8], "bonds_at_the_saddle": "H–H 1.32 Å", "log10_prefactor": 12.9}, {"step": "H2* → H2(g)", "times": "8", "rev-vdW-DF2": [0.35, 0.35, 11.5, 12.1, 12.4], "r²SCAN+rVV10": [0.48, 0.48, 10.1, 10.9, 11.4], "optB88-vdW": [0.26, 0.26, 12.5, 12.8, 13.1], "RPBE": [0.13, 0.13, 13.0, 13.1, 13.1], "log10_prefactor": 15.1}]}]}, "competing_reactions": {"fastest_steps_of_each_reactant_and_ligand": {"RuCl2(CO)3*": [{"step": "RuCl2(CO)3* → RuCl(CO)3* + Cl*", "values": "as above"}, {"step": "RuCl2(CO)3* + Si* → RuCl(CO)3* + SiCl*", "rev-vdW-DF2": [-0.87, 0.4, 8.5, 9.2, 9.7], "r²SCAN+rVV10": [-1.03, 0.46, 7.8, 8.7, 9.3], "optB88-vdW": [-0.86, 0.37, 8.9, 9.5, 10.0], "RPBE": [-1.24, 0.41, 8.5, 9.2, 9.7], "bonds_at_the_saddle": "Ru–Cl 2.79 Å, Cl–Si 2.49 Å", "log10_prefactor": 12.8}, {"step": "RuCl2(CO)3* → RuCl2(CO)2* + CO*", "rev-vdW-DF2": [-0.83, 0.51, 7.1, 8.1, 8.8], "r²SCAN+rVV10": [-0.89, 0.48, 7.5, 8.4, 9.0], "optB88-vdW": [0.44, 7.8, 8.7, 9.3], "RPBE": [-0.83, 0.35, 8.8, 9.5, 9.9], "bonds_at_the_saddle": "Ru–C 2.57 Å", "log10_prefactor": 12.6}, {"step": "RuCl2(CO)3* → RuCl2(CO)3(g)", "rev-vdW-DF2": [3.15, 3.15, -14.6, -8.9, -4.9], "r²SCAN+rVV10": [3.37, 3.37, -17.0, -10.8, -6.5], "optB88-vdW": [3.1, 3.1, -14.0, -8.4, -4.5], "RPBE": [1.18, 1.18, 6.4, 8.4, 9.9], "log10_prefactor": 18.8}], "SiH2Cl2*": [{"step": "SiH2Cl2* → SiHCl2* + H*, with no saddle by assumption", "values": "as above"}, {"step": "SiH2Cl2* → SiHCl2* + H*", "rev-vdW-DF2": [-0.05, 0.29, 10.8, 11.3, 11.6], "r²SCAN+rVV10": [0.0, 0.39, 9.8, 10.4, 10.9], "optB88-vdW": [-0.08, 0.28, 10.8, 11.3, 11.7], "RPBE": [-0.04, 10.4, 10.9, 11.3], "bonds_at_the_saddle": "Si–H 3.25 Å", "log10_prefactor": 13.8}, {"step": "SiH2Cl2* → SiH2Cl* + Cl*", "rev-vdW-DF2": [0.29, 0.94, 2.9, 4.7, 5.9], "r²SCAN+rVV10": [0.38, 1.03, 1.9, 3.8, 5.2], "optB88-vdW": [0.24, 0.88, 3.5, 5.2, 6.3], "RPBE": [0.38, 1.0, 2.2, 4.1, 5.4], "bonds_at_the_saddle": "Si–Cl 2.88 Å", "log10_prefactor": 12.9}, {"step": "SiH2Cl2* → SiH2Cl2(g)", "rev-vdW-DF2": [1.69, 1.69, -1.0, 2.0, 4.2], "r²SCAN+rVV10": [1.89, 1.89, -3.2, 0.2, 2.6], "optB88-vdW": [1.51, 1.51, 0.8, 3.6, 5.5], "RPBE": [8.6, 10.0, 10.9], "log10_prefactor": 16.9}], "CO*": [{"step": "CO* → CO(g)", "values": "as above"}, {"step": "CO* → C* + O*", "rev-vdW-DF2": [0.97, 2.82, -17.4, -12.3, -8.6], "r²SCAN+rVV10": [0.8, 2.87, -17.9, -12.6, -9.0], "optB88-vdW": [0.95, 2.78, -16.9, -11.9, -8.3], "RPBE": [1.68, 3.33, -22.9, -16.8, -12.5], "bonds_at_the_saddle": "C–O 1.84 Å", "log10_prefactor": 12.5}]}, "the_precursor_alone": {"about": "One dose and purge of the precursor on the clean face at 400 °C, in rev-vdW-DF2's simulation.", "gases_given_off_less_taken_up_per_nm2": {"CO(g)": 130, "RuCl2(CO)3(g)": -44, "Cl2(g)": 25, "SiCl4(g)": 7.5, "[RuCl2(CO)3]2(g)": -0.31, "RuCl3(g)": 0.032}, "left_on_each_nm2": {"Cl*": 8.2}, "doubt": "For its gases to leave at 400 °C, the model's crowding has to weaken their binding: Cl2's by at least 1.1 eV. On a real face they may stay, or react in another way.", "one_of_its_routes": "RuCl2(CO)3(g) → Ru(s) + Cl2(g) + 3 CO(g)", "steps": [{"step": "RuCl2(CO)3(g) → RuCl2(CO)3*", "rev-vdW-DF2": [-3.15, 0.0, 1.3, 2.9, 3.6], "r²SCAN+rVV10": [-3.37, 0.0, 0.2, 2.0, 3.1], "optB88-vdW": [-3.1, 0.0, 0.9, 2.5, 3.5], "RPBE": [-1.18, 0.0, 3.7, 3.7, 3.6]}, {"step": "RuCl2(CO)3* → RuCl2(CO)2* + CO*", "values": "as above"}, {"step": "RuCl2(CO)2* → RuCl2(CO)* + CO*", "note": "In DFT further bonds parted beyond its top.", "rev-vdW-DF2": [0.02, 0.74, 5.3, 6.6, 7.6], "r²SCAN+rVV10": [-0.06, 4.7, 6.2, 7.2], "optB88-vdW": [0.02, 0.72, 5.5, 6.8, 7.7], "RPBE": [-0.31, 0.64, 6.2, 7.5, 8.3], "bonds_at_the_saddle": "Ru–C 2.99 Å", "log10_prefactor": 13.1}, {"step": "RuCl2(CO)* → RuCl2* + CO*", "rev-vdW-DF2": [-0.17, 0.99, 2.3, 4.1, 5.4], "r²SCAN+rVV10": [-0.16, 1.16, 0.5, 2.6, 4.1], "optB88-vdW": [-0.18, 0.99, 2.3, 4.1, 5.4], "RPBE": [-0.16, 1.12, 0.9, 2.9, 4.4], "bonds_at_the_saddle": "Ru–C 2.13 Å", "log10_prefactor": 12.8}, {"step": "RuCl2* → RuCl* + Cl*", "rev-vdW-DF2": [0.56, 3.4, 5.1, 6.3], "r²SCAN+rVV10": [0.65, 0.88, 3.9, 5.5, 6.7], "optB88-vdW": [0.55, 0.89, 3.7, 5.4, 6.6], "RPBE": [0.38, 0.87, 4.0, 5.6, 6.7], "bonds_at_the_saddle": "Ru–Cl 3.66 Å", "log10_prefactor": 13.2}, {"step": "RuCl* → Ru* + Cl*", "values": "as above"}, {"step": "CO* → CO(g)", "times": "3", "values": "as above"}, {"step": "2 Cl* → Cl2(g)", "note": "No minimum was found for Cl2*, whose pieces stand for it.", "rev-vdW-DF2": [3.25, 3.25, -19.3, -13.4, -9.3], "r²SCAN+rVV10": [3.52, 3.52, -22.2, -15.8, -11.3], "optB88-vdW": [3.24, 3.24, -19.2, -13.3, -9.2], "RPBE": [2.45, 2.45, -10.7, -6.3, -3.2], "log10_prefactor": 15.2}, {"step": "Ru* → Ru(s)", "values": "as above"}]}, "by_thermodynamics": {"about": "Each reactant's most favourable overall reaction by itself or with the film, whatever its rate, among the calculated solids and this network's gases, by rev-vdW-DF2's free energy at 300 °C.", "[RuCl2(CO)3]2": {"reaction": "4 RuSi(s) + [RuCl2(CO)3]2(g) → 3 SiO2(s) + 6 Ru(s) + 6 C(s) + SiCl4(g)", "electronic energy, and free energy at 200, 300 and 400 °C with each gas at 1 bar, in eV": {"rev-vdW-DF2": [-14.03, -12.64, -12.37, -12.09], "r²SCAN+rVV10": [-14.93, -13.54, -13.28, -12.99], "optB88-vdW": [-15.08, -13.7, -13.43, -13.15], "RPBE": [-10.57, -9.18, -8.91, -8.63]}, "agreement": "The functionals agree on the sign at 300 °C, where they differ by up to 4.52 eV, or 38% of its mean size."}, "SiH2Cl2": {"reaction": "RuSi(s) + SiH2Cl2(g) → 1/2 Ru2Si3(s) + 1/2 SiCl4(g) + H2(g)", "electronic energy, and free energy at 200, 300 and 400 °C with each gas at 1 bar, in eV": {"rev-vdW-DF2": [-0.4, -0.57, -0.59, -0.62], "r²SCAN+rVV10": [-0.5, -0.53, -0.56], "optB88-vdW": [-0.39, -0.56, -0.59, -0.62], "RPBE": [-0.23, -0.4, -0.43, -0.46]}}}, "decomposition_in_the_gas": {"method": "Single points in Gaussian bases in our DFT code, on PBE0-D3(BJ) structures, for the single steps that a search with the learned potential OrbMol-v2 found likeliest. Saddles have transition-state theory's rates, and bonds that break without one a ceiling, from rejoining at every collision. The rates are for 10 Pa of the vapour in 100 Pa of N2, and are forward ones alone, so less is lost where the products rejoin. Surfaces, chains and routes of several steps aren't counted, and can be far faster. Against 5 measured rates of silanes' and aluminium alkyls' eliminations at high pressure, the rates were off by a mean factor of 18.1 in ωB97M-V, 19.8 in PBE0-D3(BJ) and 86.0 in r²SCAN-D4. As free-energy barriers, in ωB97M-V, 8 differences between them of over 0.2 eV (0.68 on average) were 29% off, and 100% had the right sign. So ωB97M-V missed our pass mark (tenfold, with differences under 50% off and 85% right in sign). No transition metal's rate was checked, nor the slowing at low pressure. These rates aren't in the simulation.", "[RuCl2(CO)3]2": {"fastest_at_400_°C": "Ru2Cl4(CO)6 → Ru2Cl4(CO)5 + CO", "doubts": ["Some of these results are doubtful; see the notes after them."], "log10 of a ceiling on the calculated channels' forward rate per second at 200, 300 and 400 °C": {"ωB97M-V": [6.9, 6.8, 6.8], "PBE0-D3(BJ)": [6.9, 6.8, 6.4], "r²SCAN-D4": [6.8, 6.8, 6.2], "ωB97M(2)": [6.9, 6.8, 6.8], "CCSD(T)": [6.9, 6.8, 6.8]}, "note": "The rate also counts the bridged molecule's own channels, which fade as it splits, so it can fall with temperature.", "notes_on_the_results": {"doubts": ["The splitting of Ru2Cl4(CO)6 isn't counted as decomposition. In ωB97M-V, under 0.1% of the formula units in 10 Pa are single RuCl2(CO)3 at 100 °C, and 6.03% at 400 °C. The total lacks their reactions with each other, and the oligomers' own channels, but for a neutral ligand's loss."]}}, "SiH2Cl2": {"fastest_at_400_°C": "SiH2Cl2 → SiHCl + HCl", "log10 of the calculated channels' forward rate per second at 200, 300 and 400 °C": {"ωB97M-V": [-18.9, -13.3, -9.4], "PBE0-D3(BJ)": [-17.4, -12.1, -8.4], "r²SCAN-D4": [-18.2, -12.7, -8.9], "ωB97M(2)": [-19.7, -14.0, -10.0], "CCSD(T)": [-19.3, -13.6, -9.7]}}}}, "simulated_growth": {"about": "Simulated every 25 °C. Growth is the metal's atoms a nm² in the last cycle, and counts from 0.15. It's unlimited, as in chemical vapour deposition, if it's over 30 or if a dose of the precursor by itself still deposits over a quarter as much after 200 to 1,900 s of it, on the shared steps, which lack any traps or routes that this cycle's add. That deposit may then still be changing, by tenfold or more. What one reactant deposits otherwise is named at about that share, and etching is a net loss of the metal. Such rates assume an endless supply of gas. Self-limited growth needn't be saturated, since the cycle may clear the residues that stop a reactant by itself. A window is where growth is self-limited, the metal's share of the deposit is within 9 at.% of the film's, the precursor doesn't go on depositing with its residues, and no foreign solid is named. One is named only if it's favoured at the end of every dose (in unlimited growth, of the precursor's), among the elements and the incomplete set of compounds, nearly all binary, that were calculated. The face also has to hold over one atom a nm² of each of its foreign elements, even if only in whole ligands, so a solid may be favoured within a window too. Of several, the one that gains most for each of its atoms is named, though another may be more stable. Where the cycles swing, and no solid passes that test in all of them, one that passes it in over half of them is named. Wherever growth passed those tests as self-limited, up to five cycles were also run with the precursor's dose 100 times as long, and likewise with that of any co-reactant with Al or Zn. The precursor's part of a deposit is its metal, and that co-reactant's is all the rest. Unless that part was then under 4.5 atoms a nm², or under 7.5 times the usual growth, whole runs followed with the dose 10 and 100 times as long, and one that swings gives its mean. A rise from one length to the next is steep if each usual dose's length adds over 0.15 atoms a nm², and over a quarter of the usual growth. Growth doesn't count as self-limited where that part passes 45 atoms a nm² (80 for the precursor on a metal, with a co-reactant of Si or B, or with one of Al or Zn where the precursor alone deposits under 0.15) with or after a steep rise, even if it then levels off. Where the hundredfold dose gave under 45, but over 13.5 and over 22.5 times the usual growth, a dose 1,000 times as long was run too, which counts only if its own rise is steep. All those runs start from the clean face, which a longer dose can poison sooner, so a rise can be missed. The amounts are given up to 400 °C, and not for the further runs. All four functionals put every checked deposition from a halide, a carbonyl or RuO4 too far uphill, by about half of its enthalpy's mean size, so a lack of growth, or etching, may be false even where they agree.", "doubt": "Any metal from the precursor by itself grows at this compound face's rates, though it would soon cover the face, so such growth may be false. The precursor's carbon has no sink in the model's main runs, so any that stays shuts the face, and limits the growth by assumption. A lack of deposition by the precursor alone, or a window's upper end, is therefore no sign that it's stable. In the other limit, if its carbon can also become graphite with no barrier, which may be too easy, the precursor alone first goes on depositing at 300 °C in rev-vdW-DF2. Only bare C atoms and chains become graphite, so any other fragments can jam the face, and delay that by over 100 K. RuCl3 (which is assumed to be as volatile as RuI3) leaves as fast as its vapour pressure in the model allows at 400 to 525 °C in rev-vdW-DF2; 350 to 550 °C in r²SCAN+rVV10; 425 to 550 °C in optB88-vdW. That rate is an upper bound, and the pressure can be several powers of ten off, so any etching, onset or end of growth there is unsure. In rev-vdW-DF2 at 150 to 400 °C a dose converts or removes nearly all of the main solid in the one layer within reach, so with a deeper reach it might go on.", "rev-vdW-DF2": {"outcomes": {"50 to 75 °C": "no growth of RuSi", "100 °C": "self-limited growth, off the film's composition", "125 °C": "self-limited growth, off the film's composition, with solid SiO2 favoured", "150 to 325 °C": "self-limited growth, off the film's composition; a dose converts or removes nearly all of the main solid within reach, so the amounts may depend on that assumed depth", "350 to 475 °C": "unlimited growth, off the film's composition; a dose converts or removes nearly all of the main solid within reach, so the amounts may depend on that assumed depth", "500 to 650 °C": "unlimited growth, off the film's composition"}, "°C": [100, 150, 200, 250, 300, 350, 400], "Ru in a cycle": [0.69, 10, 14, 14, 16, 47, 71], "Si in a cycle": [1.0, 16, 20, 21, 24, 71, 110], "Ru from the precursor alone, with no sink for its carbon": [0, 0, 0.027, 0.028, 0.59, 5.2, 28], "Ru from the precursor alone, if its residues can form solids, and its carbon graphite, with no barrier": [0, 0, 0.027, 0.028, 0.59, 5.2, 28], "atoms a nm² in a cycle with longer doses of [RuCl2(CO)3]2": {"100 °C": {"times as long": [1, 10, 100], "Ru": [0.69, 3.2, 9.5], "Si": [1.0, 4.8, 14]}}, "C left in broken ligands by its first dose": [0, 0, 0, 0, 0, 0, 0], "at_75_°C_where_the_cycles_give_no_growth": {"left_on_each_nm2": {"SiCl*": 3.5, "Si*": 3.4, "RuCl(CO)2*": 2.5, "SiCl2*": 0.96}, "most_limiting_step": "CO* → CO(g), in the dose and purge of SiH2Cl2. Its barrier on the bare face is 1.77 eV. Made ten times faster both ways, it raises the growth a few cycles later from 0.12 to 0.27, the most of 16 tried that pile up no residue. Over the last 20 of 200 more cycles the mean growth is 0.27 with that haste, and 0.12 without."}}, "r²SCAN+rVV10": {"outcomes": {"50 to 75 °C": "no growth of RuSi", "100 °C": "self-limited growth, off the film's composition", "125 °C": "self-limited growth, off the film's composition, with solid SiO2 favoured", "225 to 375 °C": "self-limited growth, off the film's composition; a dose converts or removes nearly all of the main solid within reach, so the amounts may depend on that assumed depth", "400 to 500 °C": "unlimited growth, off the film's composition; a dose converts or removes nearly all of the main solid within reach, so the amounts may depend on that assumed depth", "525 to 650 °C": "unlimited growth, off the film's composition"}, "°C": [100, 150, 200, 250, 300, 350, 400], "Ru in a cycle": [0.24, 8.0, 12, 14, 14, 19, 52], "Si in a cycle": [0.36, 12, 18, 20, 22, 28, 78], "Ru from the precursor alone, with no sink for its carbon": [0.0099, 0, 0, 0.018, 0.17, 2.1, 10], "Ru from the precursor alone, if its residues can form solids, and its carbon graphite, with no barrier": [0.0099, 0, 0, 0.018, 0.17, 2.1, 10], "atoms a nm² in a cycle with longer doses of [RuCl2(CO)3]2": {"100 °C": {"times as long": [1, 10, 100], "Ru": [0.24, 1.4, 6.6], "Si": [0.36, 2.1, 9.9]}, "375 °C": {"times as long": [1, 10, 100], "Ru": [29, 72, 360], "Si": [43, 110, 540]}}, "C left in broken ligands by its first dose": [0, 0, 0, 0, 0, 0, 0], "at_75_°C_where_the_cycles_give_no_growth": {"left_on_each_nm2": {"SiCl*": 6.8, "RuCl(CO)2*": 2.8, "SiCl2*": 0.32, "Si*": 0.28}, "most_limiting_step": "CO* → CO(g), in the dose and purge of SiH2Cl2. Its barrier on the bare face is 1.87 eV. Made ten times faster both ways, it raises the growth a few cycles later from 0.043 to 0.11, the most of 13 tried that pile up no residue. Over the last 20 of 200 more cycles the mean growth is 0.11 with that haste, and 0.043 without."}}, "optB88-vdW": {"outcomes": {"50 °C": "no growth of RuSi", "75 to 100 °C": "self-limited growth, off the film's composition", "125 °C": "self-limited growth, off the film's composition, with solid SiO2 favoured", "150 to 300 °C": "self-limited growth, off the film's composition; a dose converts or removes nearly all of the main solid within reach, so the amounts may depend on that assumed depth", "325 to 500 °C": "unlimited growth, off the film's composition; a dose converts or removes nearly all of the main solid within reach, so the amounts may depend on that assumed depth", "525 to 650 °C": "unlimited growth, off the film's composition"}, "°C": [100, 150, 200, 250, 300, 350, 400], "Ru in a cycle": [1.1, 12, 13, 14, 22, 47, 66], "Si in a cycle": [1.6, 17, 19, 20, 33, 70, 100], "Ru from the precursor alone, with no sink for its carbon": [0, 0.012, 0.023, 0.029, 0.52, 4.5, 23], "Ru from the precursor alone, if its residues can form solids, and its carbon graphite, with no barrier": [0, 0.012, 0.023, 0.029, 0.52, 4.5, 23], "atoms a nm² in a cycle with longer doses of [RuCl2(CO)3]2": {"75 °C": {"times as long": [1, 10, 100], "Ru": [0.26, 0.8, 5.5], "Si": [0.39, 1.2, 8.2]}, "100 °C": {"times as long": [1, 10, 100], "Ru": [1.1, 5.8, 9.2], "Si": [1.6, 8.7, 14]}}, "C left in broken ligands by its first dose": [0, 0, 0, 0, 0, 0, 0], "at_50_°C_where_the_cycles_give_no_growth": {"left_on_each_nm2": {"Si*": 3.0, "SiCl*": 2.4, "SiCl2*": 1.7, "Ru(CO)2*": 1.5}}}, "RPBE": {"outcomes": {"50 °C": "no growth of RuSi", "75 to 150 °C": "self-limited growth, off the film's composition", "175 to 375 °C": "self-limited growth, off the film's composition; a dose converts or removes nearly all of the main solid within reach, so the amounts may depend on that assumed depth", "400 to 600 °C": "unlimited growth, off the film's composition; a dose converts or removes nearly all of the main solid within reach, so the amounts may depend on that assumed depth", "625 to 650 °C": "unlimited growth, off the film's composition"}, "°C": [100, 150, 200, 250, 300, 350, 400], "Ru in a cycle": [4.6, 11, 12, 12, 13, 26, 33], "Si in a cycle": [6.9, 16, 19, 18, 20, 39, 49], "Ru from the precursor alone, with no sink for its carbon": [0.011, 0.009, 0.057, 0.23, 0.95, 2.7, 8.5], "Ru from the precursor alone, if its residues can form solids, and its carbon graphite, with no barrier": [0.011, 0.009, 0.057, 0.23, 0.95, 2.7, 8.5], "atoms a nm² in a cycle with longer doses of [RuCl2(CO)3]2": {"275 °C": {"times as long": [1, 10, 100], "Ru": [12, 22, 96], "Si": [18, 32, 140]}, "300 °C": {"times as long": [1, 10, 100], "Ru": [13, 36, 120], "Si": [20, 54, 180]}, "325 °C": {"times as long": [1, 10, 100], "Ru": [18, 40, 180], "Si": [27, 60, 270]}, "350 °C": {"times as long": [1, 10, 100], "Ru": [26, 51, 290], "Si": [39, 76, 440]}, "375 °C": {"times as long": [1, 10, 100], "Ru": [30, 72, 500], "Si": [44, 110, 750]}}, "C left in broken ligands by its first dose": [0, 0, 0, 0, 0, 0, 0], "at_50_°C_where_the_cycles_give_no_growth": {"left_on_each_nm2": {"SiCl2*": 4.0, "Ru(CO)2*": 2.0, "RuCl(CO)*": 1.4, "SiCl*": 0.42}, "most_limiting_step": "Ru(CO)* → Ru* + CO*, in the dose and purge of SiH2Cl2. Its barrier on the bare face is 0.70 eV. Made ten times faster both ways, it raises the growth a few cycles later from 0.087 to 0.26, the most of 21 tried that pile up no residue. Over the last 20 of 200 more cycles the mean growth is 0.26 with that haste, and 0.087 without. It makes a bare adatom, which real growth may not need."}}, "rev-vdW-DF2, if every adsorbate crowds every other": {"50 to 75 °C": "no growth of RuSi", "100 to 225 °C": "self-limited growth, off the film's composition", "250 to 325 °C": "self-limited growth, off the film's composition; a dose converts or removes nearly all of the main solid within reach, so the amounts may depend on that assumed depth", "350 to 450 °C": "unlimited growth, off the film's composition; a dose converts or removes nearly all of the main solid within reach, so the amounts may depend on that assumed depth", "475 to 650 °C": "unlimited growth, off the film's composition"}, "rev-vdW-DF2, if a metal atom can join or leave the film with one halogen, as at a kink": {"50 °C": "no growth of RuSi", "75 °C": "self-limited growth, off the film's composition", "100 °C": "self-limited growth, off the film's composition, with solid SiO2 favoured", "125 °C": "self-limited growth, off the film's composition", "150 to 275 °C": "self-limited growth, off the film's composition; a dose converts or removes nearly all of the main solid within reach, so the amounts may depend on that assumed depth", "300 to 450 °C": "unlimited growth, off the film's composition; a dose converts or removes nearly all of the main solid within reach, so the amounts may depend on that assumed depth", "475 to 650 °C": "unlimited growth, off the film's composition"}}, "one_simulated_cycle": {"about": "Cycle 3 of rev-vdW-DF2's simulation at 225 °C, on each nm². Only the largest amounts are given.", "doses": [{"dose": "[RuCl2(CO)3]2", "gases_given_off_less_taken_up": {"CO(g)": 41, "RuCl2(CO)3(g)": -6.9, "SiCl2(g)": 3.7, "[RuCl2(CO)3]2(g)": -3.4, "SiCl4(g)": 0.1}, "left_after_its_purge": {"SiCl3*": 3.3, "RuCl3*": 3.0, "Cl*": 0.42, "RuCl2*": 0.12}, "change_in_solids": {"RuSi(s)": 16, "Ru2Si3(s)": -3.0, "Ru4Si3(s)": 0.23, "Ru(s)": 0.055}}, {"dose": "SiH2Cl2", "gases_given_off_less_taken_up": {"SiH2Cl2(g)": -5400, "H2(g)": 5400, "SiCl2(g)": 5400, "SiHCl3(g)": 60, "HCl(g)": 8.1, "SiH3Cl(g)": 0.008}, "left_after_its_purge": {"Si*": 14}, "change_in_solids": {"RuSi(s)": -16, "Ru2Si3(s)": 9.9, "Ru4Si3(s)": -0.23, "Ru(s)": -0.055}}]}, "simulated_window_up_to_400_°C": {"rev-vdW-DF2": "none", "r²SCAN+rVV10": "none", "optB88-vdW": "none", "RPBE": "none", "agreement": "No functional has one.", "rev-vdW-DF2, if every adsorbate crowds every other": "none", "rev-vdW-DF2, if a metal atom can join or leave the film with one halogen, as at a kink": "none", "self-limited growth, without the window's other conditions": {"rev-vdW-DF2": "100 to 325 °C", "r²SCAN+rVV10": "100 to 375 °C", "optB88-vdW": "75 to 300 °C", "RPBE": "75 to 375 °C"}}}